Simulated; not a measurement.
{"material": "CoSi₂ on H-terminated diamond(001)", "family": "contacts to diamond", "design": {"semiconductor": "diamond", "face": "(001)", "contact": "CoSi2", "termination": "H"}, "name": "CoSi₂ on H-terminated diamond(001)", "semiconductor": "diamond", "semiconductor_face": "(001)", "contact": "CoSi2", "contact_structure": "fluorite type", "contact_space_group": "Fm-3m", "spin": "none, so any magnetic order is left out", "terminating_element": "H", "segregated_element": null, "method": "Periodic cells of alternating semiconductor and contact, each with two interfaces and its own orientation of the contact, which takes the strain. The learned potential PET-MAD chose each cell's endings and arrangement. Our DFT code then relaxed all but the semiconductor's middle in r²SCAN (PAW, 480 eV). A barrier joins r²SCAN's Fermi level to the bulk's HSE06 band edges through the electrostatic potential in that middle, with spin–orbit coupling in the valence edge. It and the interface energy are means of the cell's two interfaces. The interface energy is against the bulk semiconductor and the strained contact, whose strain energy is the learned potential's, at the chemical potentials given, which are in the middle of any range that is left free, and against the pure element for any added atoms. That with no reservoir has each cell at the potentials that favour it least, of those that the two crystals allow. A relaxation has settled once its forces are under 0.12 eV/Å and the next step promises under 0.03 eV, or once they are under 0.35 eV/Å and two steps have gained under 0.03 eV.", "check_against_measurements": {"summary": "This method failed its comparison with measurements on such contacts. Against published hole barriers of 38 contacts on bare or terminated diamond, it was 0.62 eV off (root mean square), and 0.31 eV too high on average. The difference between two contacts or terminations was 0.66 eV off, which ties with the 0.67 eV of predicting none. Compounds and interface energies are unchecked. That comparison came before terminated faces were made to keep their order, and a rerun of most of those cases was no better. The calculated gap is 5.30 eV, against a measured 5.47 (as quoted by Baumann and Nemanich, Journal of Applied Physics 83, 2072, 1998). So these values are this method's, and aren't known to be a real contact's.", "properties": {}}, "notes": ["with one cell, the barrier is that of the arrangement found, and another search could give a different one", "every interface is clean and at 0 K; the search lets the outer 3 to 4 Å of each crystal mix, which for a reactive metal can take up most or all of the contact, as that may be only 11 Å thick", "the search is short and can miss the lowest arrangement, and the barriers have no image lowering or band bending", "the k-mesh is shifted to leave out the zone's centre, so states at a band's very edge aren't sampled; a negative barrier means that the Fermi level lies in the band, and its size is rough", "VASP supplied the band edges' small steps from the k-mesh to the true extrema, and the spin–orbit shift", "each face has one terminating atom for each of its outer atoms, and the search favoured arrangements that keep that layer on it under the contact"], "caution": "Some of these results are doubtful; see the notes after them.", "electron_barrier_eV": 4.88, "hole_barrier_eV": 0.41, "hse06_band_gap_eV": 5.3, "interface_energy_J_per_m2": 2.12, "interface_energy_with_no_reservoir_J_per_m2": 2.12, "values_are": "means over the cells", "cells_without_a_result": 0, "barrier_standard_error_eV": 0.14, "barrier_standard_error_is": "from the 0.14 eV by which such a contact's cells usually scatter", "chemical_potentials_against_the_elements_eV": {"C": 0.0, "Co": -0.62, "Si": -0.31}, "cells": [{"contact_face": "(110)", "contact_strains_percent": [0.5, -5.3], "area_angstrom2": 38.0, "formula": "C132H12Co14Si28", "electron_barrier_eV": 4.88, "hole_barrier_eV": 0.41, "interface_energy_J_per_m2": 2.12, "k_mesh": [6, 4, 1], "largest_force_eV_per_angstrom": 0.143, "relaxation_settled": true, "thickest_mixed_layer_angstrom": 0.0, "contact_atoms": 42, "contact_atoms_over_3.6_angstrom_from_the_semiconductors": 42, "structure_from_the_learned_potential": {"lattice_angstrom": [[5.035, 0.0, 0.0], [0.0, 7.553, 0.0], [0.024, -3.817, 37.818]], "species": ["Co", "Co", "Si", "Si", "Si", "Si", "Si", "Si", "Si", "Si", "Co", "Co", "H", "H", "H", "H", "H", "H", "C", "C", "C", "C", "C", "C", "C", "C", "C", "C", "C", "C", "C", "C", "C", "C", "C", "C", "C", "C", "C", "C", "C", "C", "C", "C", "C", "C", "C", "C", "C", "C", "C", "C", "C", "C", "C", "C", "C", "C", "C", "C", "C", "C", "C", "C", "C", "C", "C", "C", "C", "C", "C", "C", "C", "C", "C", "C", "C", "C", "C", "C", "C", "C", "C", "C", "C", "C", "C", "C", "C", "C", "C", "C", "C", "C", "C", "C", "C", "C", "C", "C", "C", "C", "C", "C", "C", "C", "C", "C", "C", "C", "C", "C", "C", "C", "C", "C", "C", "C", "C", "C", "C", "C", "C", "C", "C", "C", "C", "C", "C", "C", "C", "C", "C", "C", "C", "C", "C", "C", "C", "C", "C", "C", "C", "C", "C", "C", "C", "C", "C", "C", "H", "H", "H", "H", "H", "H", "Co", "Co", "Si", "Si", "Si", "Si", "Si", "Si", "Si", "Si", "Co", "Co", "Co", "Co", "Si", "Si", "Si", "Si", "Co", "Co", "Si", "Si", "Si", "Si", "Co", "Co", "Si", "Si", "Si", "Si"], "cartesian_positions_angstrom": [[1.226, 3.176, -14.687], [1.226, 6.954, -14.686], [2.493, 5.066, -14.575], [2.494, 1.289, -14.574], [4.994, 5.065, -14.577], [4.993, 1.288, -14.576], [5.023, 3.174, -12.742], [5.023, 6.954, -12.741], [2.457, 3.174, -12.733], [2.457, 6.955, -12.732], [3.742, 5.063, -12.702], [3.742, 1.288, -12.694], [1.233, 1.257, -9.836], [3.792, 1.258, -9.831], [1.245, 3.776, -9.821], [1.238, 6.293, -9.828], [3.794, 3.778, -9.828], [3.797, 6.293, -9.822], [0.81, 1.258, -8.829], [0.81, 3.779, -8.821], [4.228, 1.258, -8.827], [4.23, 6.299, -8.821], [4.227, 3.779, -8.824], [0.811, 6.297, -8.825], [1.164, 2.517, -8.011], [3.874, 2.518, -8.016], [1.166, 0.003, -8.011], [3.874, 0.004, -8.015], [3.872, 5.039, -8.013], [1.166, 5.041, -8.012], [2.519, 2.518, -7.206], [2.519, 5.037, -7.202], [2.52, 0.004, -7.203], [5.035, 2.517, -7.024], [5.037, 0.004, -7.024], [-0.0, 5.035, -7.022], [2.52, 6.3, -6.28], [2.52, 1.261, -6.277], [2.518, 3.778, -6.278], [5.035, 1.26, -6.177], [-0.002, 3.776, -6.176], [5.038, 6.297, -6.176], [1.272, 1.259, -5.336], [3.765, 1.26, -5.333], [3.762, 6.295, -5.335], [1.275, 6.296, -5.338], [1.274, 3.779, -5.334], [3.763, 3.779, -5.334], [3.764, 0.003, -4.448], [1.271, 5.038, -4.45], [1.271, 0.001, -4.45], [1.271, 2.519, -4.45], [3.766, 2.518, -4.45], [3.764, 5.038, -4.451], [2.518, 0.0, -3.561], [2.518, 2.518, -3.561], [2.518, 5.036, -3.561], [0.0, 0.0, -3.561], [0.0, 2.518, -3.561], [0.0, 5.036, -3.561], [2.518, 1.259, -2.67], [2.518, 3.777, -2.67], [2.518, 6.294, -2.67], [0.0, 1.259, -2.67], [0.0, 3.777, -2.67], [5.036, 6.294, -2.67], [3.777, 6.294, -1.78], [3.777, 1.259, -1.78], [3.777, 3.777, -1.78], [1.259, 6.294, -1.78], [1.259, 1.259, -1.78], [1.259, 3.777, -1.78], [3.777, 7.553, -0.89], [3.777, 2.518, -0.89], [3.777, 5.036, -0.89], [1.259, 7.553, -0.89], [1.259, 2.518, -0.89], [1.259, 5.036, -0.89], [0.0, 5.036, 0.0], [0.0, 0.0, 0.0], [0.0, 2.518, 0.0], [2.518, 5.036, 0.0], [2.518, 0.0, 0.0], [2.518, 2.518, 0.0], [0.0, 6.294, 0.89], [0.0, 1.259, 0.89], [0.0, 3.777, 0.89], [2.518, 6.294, 0.89], [2.518, 1.259, 0.89], [2.518, 3.777, 0.89], [1.259, 3.777, 1.78], [1.259, 6.294, 1.78], [1.259, 1.259, 1.78], [3.777, 3.777, 1.78], [3.777, 6.294, 1.78], [3.777, 1.259, 1.78], [1.259, 5.036, 2.67], [1.259, 7.553, 2.67], [1.259, 2.518, 2.67], [3.777, 5.036, 2.67], [3.777, 7.553, 2.67], [3.777, 2.518, 2.67], [2.518, 2.518, 3.561], [2.518, 5.036, 3.561], [2.518, 0.0, 3.561], [5.036, 2.518, 3.561], [5.036, 5.036, 3.561], [5.036, 0.0, 3.561], [2.517, 3.777, 4.443], [2.516, 6.295, 4.441], [2.518, 1.258, 4.444], [5.035, 3.776, 4.455], [0.003, 6.294, 4.454], [5.036, 1.259, 4.453], [1.274, 3.778, 5.341], [3.761, 6.296, 5.337], [1.273, 6.296, 5.34], [3.762, 3.776, 5.338], [1.274, 1.258, 5.34], [3.762, 1.26, 5.336], [1.275, 5.036, 6.23], [3.763, 5.036, 6.23], [1.274, 7.555, 6.228], [3.761, 7.555, 6.229], [1.273, 2.516, 6.228], [3.759, 2.518, 6.227], [0.0, 5.036, 7.065], [5.034, 7.554, 7.064], [5.034, 2.519, 7.062], [2.517, 5.032, 7.168], [2.516, 7.556, 7.173], [2.518, 2.518, 7.168], [-0.002, 1.26, 7.91], [0.0, 6.295, 7.914], [-0.001, 3.777, 7.911], [2.515, 1.261, 8.09], [2.517, 6.294, 8.094], [2.515, 3.776, 8.094], [3.868, 1.263, 8.894], [1.161, 1.258, 8.897], [3.872, 6.296, 8.902], [1.162, 6.293, 8.902], [3.869, 3.779, 8.899], [1.16, 3.778, 8.901], [0.805, 0.002, 9.709], [4.225, 0.004, 9.707], [4.227, 5.034, 9.713], [4.223, 2.517, 9.707], [0.802, 2.518, 9.707], [0.807, 5.038, 9.715], [1.232, -0.005, 10.713], [3.793, 0.005, 10.709], [3.79, 2.515, 10.709], [3.79, 5.034, 10.719], [1.236, 2.52, 10.707], [1.229, 5.04, 10.722], [3.753, 5.034, 13.59], [3.752, 1.257, 13.601], [2.471, 3.147, 13.631], [2.472, 6.92, 13.63], [-0.0, 3.147, 13.642], [0.0, 6.921, 13.639], [5.006, 5.032, 15.469], [5.007, 1.255, 15.473], [2.51, 5.032, 15.474], [2.509, 1.255, 15.478], [1.24, 3.144, 15.582], [1.24, 6.919, 15.58], [3.762, 5.012, 17.408], [3.762, 1.236, 17.412], [5.024, 6.903, 17.459], [5.024, 3.126, 17.46], [2.501, 3.125, 17.457], [2.501, 6.902, 17.456], [1.245, 6.9, 19.357], [1.245, 3.124, 19.358], [2.516, 1.237, 19.36], [2.517, 5.014, 19.359], [5.011, 5.014, 19.358], [5.011, 1.237, 19.359], [3.764, 1.236, 21.306], [3.764, 5.013, 21.308], [5.026, 3.126, 21.26], [5.026, 6.903, 21.259], [2.505, 6.903, 21.257], [2.505, 3.126, 21.258]]}, "structure_relaxed_in_r2scan": {"lattice_angstrom": [[5.035, 0.0, 0.0], [0.0, 7.553, 0.0], [0.021, -3.827, 37.949]], "species": ["Co", "Co", "Si", "Si", "Si", "Si", "Si", "Si", "Si", "Si", "Co", "Co", "H", "H", "H", "H", "H", "H", "C", "C", "C", "C", "C", "C", "C", "C", "C", "C", "C", "C", "C", "C", "C", "C", "C", "C", "C", "C", "C", "C", "C", "C", "C", "C", "C", "C", "C", "C", "C", "C", "C", "C", "C", "C", "C", "C", "C", "C", "C", "C", "C", "C", "C", "C", "C", "C", "C", "C", "C", "C", "C", "C", "C", "C", "C", "C", "C", "C", "C", "C", "C", "C", "C", "C", "C", "C", "C", "C", "C", "C", "C", "C", "C", "C", "C", "C", "C", "C", "C", "C", "C", "C", "C", "C", "C", "C", "C", "C", "C", "C", "C", "C", "C", "C", "C", "C", "C", "C", "C", "C", "C", "C", "C", "C", "C", "C", "C", "C", "C", "C", "C", "C", "C", "C", "C", "C", "C", "C", "C", "C", "C", "C", "C", "C", "C", "C", "C", "C", "C", "C", "H", "H", "H", "H", "H", "H", "Co", "Co", "Si", "Si", "Si", "Si", "Si", "Si", "Si", "Si", "Co", "Co", "Co", "Co", "Si", "Si", "Si", "Si", "Co", "Co", "Si", "Si", "Si", "Si", "Co", "Co", "Si", "Si", "Si", "Si"], "cartesian_positions_angstrom": [[1.229, 3.172, -14.754], [1.229, 6.949, -14.753], [2.509, 5.061, -14.654], [2.51, 1.284, -14.65], [4.982, 5.061, -14.657], [4.981, 1.284, -14.653], [5.036, 3.172, -12.826], [5.036, 6.949, -12.824], [2.452, 3.172, -12.819], [2.452, 6.95, -12.819], [3.745, 5.061, -12.74], [3.746, 1.284, -12.732], [1.237, 1.259, -9.842], [3.8, 1.26, -9.839], [1.234, 3.779, -9.834], [1.233, 6.292, -9.834], [3.797, 3.781, -9.837], [3.795, 6.289, -9.839], [0.813, 1.259, -8.834], [0.81, 3.777, -8.827], [4.228, 1.26, -8.829], [4.224, 6.292, -8.832], [4.225, 3.779, -8.83], [0.808, 6.294, -8.827], [1.168, 2.517, -8.021], [3.867, 2.52, -8.022], [1.168, 0.001, -8.021], [3.868, -0.002, -8.023], [3.866, 5.036, -8.019], [1.168, 5.035, -8.018], [2.518, 2.515, -7.213], [2.517, 5.036, -7.211], [2.519, -0.001, -7.214], [5.036, 2.518, -7.029], [5.036, 0.001, -7.029], [-0.001, 5.036, -7.027], [2.517, 6.295, -6.285], [2.518, 1.257, -6.286], [2.518, 3.775, -6.287], [5.036, 1.26, -6.178], [-0.0, 3.776, -6.178], [5.035, 6.295, -6.178], [1.272, 1.26, -5.34], [3.764, 1.26, -5.34], [3.763, 6.295, -5.34], [1.272, 6.294, -5.34], [1.272, 3.776, -5.341], [3.762, 3.777, -5.34], [3.763, 0.0, -4.451], [1.272, 5.035, -4.451], [1.273, 0.0, -4.451], [1.272, 2.519, -4.451], [3.763, 2.518, -4.451], [3.763, 5.035, -4.451], [2.518, 0.0, -3.561], [2.518, 2.518, -3.561], [2.518, 5.036, -3.561], [0.0, 0.0, -3.561], [0.0, 2.518, -3.561], [0.0, 5.036, -3.561], [2.518, 1.259, -2.67], [2.518, 3.777, -2.67], [2.518, 6.294, -2.67], [0.0, 1.259, -2.67], [0.0, 3.777, -2.67], [5.036, 6.294, -2.67], [3.777, 6.294, -1.78], [3.777, 1.259, -1.78], [3.777, 3.777, -1.78], [1.259, 6.294, -1.78], [1.259, 1.259, -1.78], [1.259, 3.777, -1.78], [3.777, 7.553, -0.89], [3.777, 2.518, -0.89], [3.777, 5.036, -0.89], [1.259, 7.553, -0.89], [1.259, 2.518, -0.89], [1.259, 5.036, -0.89], [0.0, 5.036, 0.0], [0.0, 0.0, 0.0], [0.0, 2.518, 0.0], [2.518, 5.036, 0.0], [2.518, 0.0, 0.0], [2.518, 2.518, 0.0], [0.0, 6.294, 0.89], [0.0, 1.259, 0.89], [0.0, 3.777, 0.89], [2.518, 6.294, 0.89], [2.518, 1.259, 0.89], [2.518, 3.777, 0.89], [1.259, 3.777, 1.78], [1.259, 6.294, 1.78], [1.259, 1.259, 1.78], [3.777, 3.777, 1.78], [3.777, 6.294, 1.78], [3.777, 1.259, 1.78], [1.259, 5.036, 2.67], [1.259, 7.553, 2.67], [1.259, 2.518, 2.67], [3.777, 5.036, 2.67], [3.777, 7.553, 2.67], [3.777, 2.518, 2.67], [2.518, 2.518, 3.561], [2.518, 5.036, 3.561], [2.518, 0.0, 3.561], [5.036, 2.518, 3.561], [5.036, 5.036, 3.561], [5.036, 0.0, 3.561], [2.518, 3.777, 4.445], [2.517, 6.294, 4.445], [2.518, 1.259, 4.445], [5.035, 3.777, 4.456], [-0.0, 6.294, 4.456], [5.035, 1.259, 4.456], [1.274, 3.777, 5.34], [3.761, 6.295, 5.34], [1.274, 6.294, 5.341], [3.761, 3.778, 5.341], [1.273, 1.259, 5.34], [3.761, 1.258, 5.341], [1.273, 5.035, 6.23], [3.763, 5.036, 6.23], [1.273, 7.553, 6.23], [3.761, 7.553, 6.23], [1.274, 2.518, 6.229], [3.76, 2.518, 6.229], [0.0, 5.035, 7.068], [5.034, 7.554, 7.067], [5.034, 2.518, 7.064], [2.518, 5.036, 7.176], [2.517, 7.552, 7.177], [2.516, 2.518, 7.177], [-0.0, 1.26, 7.916], [0.0, 6.294, 7.918], [0.001, 3.776, 7.918], [2.516, 1.259, 8.102], [2.518, 6.293, 8.104], [2.517, 3.778, 8.103], [3.867, 1.257, 8.907], [1.167, 1.258, 8.909], [3.867, 6.296, 8.911], [1.168, 6.293, 8.911], [3.867, 3.778, 8.91], [1.168, 3.778, 8.911], [0.81, -0.001, 9.719], [4.225, 0.002, 9.72], [4.229, 5.037, 9.718], [4.227, 2.516, 9.713], [0.812, 2.517, 9.718], [0.814, 5.036, 9.725], [1.234, 0.001, 10.726], [3.798, 0.004, 10.727], [3.799, 2.514, 10.72], [3.802, 5.037, 10.729], [1.237, 2.515, 10.725], [1.238, 5.036, 10.733], [3.758, 5.028, 13.588], [3.758, 1.252, 13.598], [2.466, 3.141, 13.677], [2.466, 6.916, 13.678], [0.014, 3.14, 13.683], [0.014, 6.917, 13.682], [4.996, 5.026, 15.507], [4.997, 1.249, 15.512], [2.524, 5.025, 15.508], [2.523, 1.249, 15.514], [1.243, 3.137, 15.61], [1.243, 6.913, 15.61], [3.762, 5.018, 17.452], [3.762, 1.242, 17.455], [5.023, 6.906, 17.497], [5.023, 3.129, 17.498], [2.5, 3.129, 17.495], [2.5, 6.906, 17.495], [1.245, 6.903, 19.402], [1.245, 3.128, 19.402], [2.53, 1.239, 19.403], [2.531, 5.016, 19.402], [4.994, 5.016, 19.401], [4.995, 1.239, 19.401], [3.764, 1.239, 21.35], [3.764, 5.016, 21.351], [5.027, 3.127, 21.31], [5.027, 6.904, 21.31], [2.503, 6.904, 21.306], [2.503, 3.127, 21.306]]}}], "notes_on_the_results": {"notes": ["at hole barriers under 0.59 eV the Fermi level is inside r²SCAN's own valence band, whose holes may hold the barrier up"]}, "run_times": ["structure search with the learned potential PET-MAD, 2 runs (116 to 186 atoms): 858 to 1,446 s each on 16 vCPUs (AMD EPYC).", "r²SCAN relaxation in our DFT code (186 atoms): 219 s on 16 vCPUs (AMD EPYC).", "r²SCAN single point in our DFT code (186 atoms): 554 s on 16 vCPUs (AMD EPYC)."]}